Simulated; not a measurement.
{"formula": "La3RhIrPtSn3", "space_group": "P-6", "property": "optical response and colour of a metal", "method": {"name": "r²SCAN", "program": "dft", "known_error": "In our tests on 21 metals, its reflectance near 633 nm missed the measured one by 4 percentage points in the median, but by 19 to 28 in copper, TiN and AuAl₂, and in an earlier test by 38 in VN."}, "notes": ["The spectrum is that of independent particles, without local fields or spin–orbit coupling. The free electrons' damping isn't calculated, but taken as 0.1 eV. The transitions between bands are smeared by 0.1 eV, and their lifetimes, which would smooth peaks and dips, are left out.", "A reflectance is a flat surface's at normal incidence, and the colour is that of its mirror reflection in daylight. They and ε are means over polarisations. The film is free-standing and has that mean ε, and the sunlight is AM1.5G. The sphere is far smaller than the wavelength, and a value for a range is a mean over photon energy. The dip is the lowest clear local minimum from 390 to 750 nm, and its place is only rough.", "r²SCAN misplaces the f levels of La, so the transitions from or to them are unreliable.", "The lowest plasmon is taken as the first energy at which ε₁ rises through zero with an ε₂ under 2, or under 5 if that zero is sharp. The strongest peak of energy loss can lie far higher. Over 8 eV ε₁ often grazes zero, so the plasmon can be many eV wide, and another zero could have counted. Its energy hasn't been tested against measurement."], "structure": {"cell": {"a": 7.591, "c": 4.209}, "sites": [["La", "3j", 0.0061, 0.4202, 0], ["Rh", "1a", 0, 0, 0], ["Ir", "1d", "1/3", "2/3", 0.5], ["Pt", "1f", "2/3", "1/3", 0.5], ["Sn", "3k", 0.0031, 0.7577, 0.5]], "relaxed_in": "r²SCAN", "starting_structure": "a calculated one from the Open Quantum Materials Database"}, "values": {"unscreened_plasma_energy_of_free_electrons_eV": 2.9, "least_unscreened_plasma_energy_over_polarisations_eV": 2.65, "polarisation_of_plasmon_and_onset": "along c", "lowest_plasmon_eV": 13.72, "interband_onset_eV": null, "reflectance_percent": {"450 nm": 46, "550 nm": 48, "633 nm": 52, "650 nm": 52}, "permittivity_at_633_nm": {"ε1": 4.3, "ε2": 21}, "dip_in_reflectance": {"wavelength_nm": 470, "reflectance_percent": 45}, "interband_ε2": {"0.5 eV": 31, "0.75 eV": 15, "1 eV": 13, "1.25 eV": 21, "1.5 eV": 26, "2 eV": 20, "3 eV": 16, "5 eV": 9.7}, "colour_CIELAB": {"L*": 75, "a*": 3, "b*": 2, "C*": 3}, "sunlight_absorbed_by_an_opaque_piece_percent": 50, "daylight_through_a_10_nm_film_percent": 25, "width_of_hyperbolic_range_eV": 0.0, "absorption_of_a_small_sphere_in_water_um2_per_um3": {"400 to 700 nm": 12, "700 to 1350 nm": 4.1}, "mean_interband_ε2_from_800_to_2500_nm": 19}, "ground_state": {"method": "r²SCAN", "program": "dft", "energy_above_hull_meV_per_atom": 0, "magnetic_order": "none"}, "notes_on_the_results": {"notes": ["The free electrons' plasma energy is 2.90 eV (2.7 across c and 3.3 along c). The plasmon is given for light polarised along c, where the crystal conducts best. That polarisation's ε₁ first rises through zero at 0.70 eV, but with an ε₂ of 12 that is too damped to count as a plasmon. The lowest zero that is sharp, or has little loss, is the plasmon at 13.72 eV.", "Up to 8 eV, the mean ε₂ of the transitions between bands has a local peak of 26 at 1.5 eV. For light polarised along c, the ε₂ of the transitions between bands is already over 1 at 0.3 eV, the lowest energy that is looked at, so no onset is given. A clear window, in which it stays under 1 just above the plasmon, is looked for only where the plasmon lies under 5 eV.", "At 633 nm, by axis, ε is 0.53 + 23i across c and 12 + 16i along c. Depending on the polarisation, it reflects 55% across c and 45% along c, a contrast of 10 points.", "The absorption of a small sphere of it in water has no strong, clear peak between 0.5 and 5 eV, but rises to 54 μm² per μm³ by 5 eV. The sphere's plasmon needs ε₁ near −3.5 and a small ε₂.", "From 3.96 eV to 4.07 eV, ε₁ is negative for one polarisation and positive for another, and that is the widest of several such stretches. But to count as hyperbolic it has to be larger in size than ε₂ in both, and no such range is 0.05 eV wide. Within that stretch it comes nearest at 3.99 eV, where ε is 0.41 + 14i across c and −0.42 + 15i along c."]}, "run_times": {"this_property": ["r²SCAN single point with independent-particle optics (9 atoms, 360 k-points, 175 bands, k·p interpolation between the k-points): 2.6 min on 4 vCPUs (AMD EPYC)."]}}